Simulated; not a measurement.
{"formula": "Fe(N2H5)2(SO4)2", "space_group": "P-1", "property": "band gap", "method": {"name": "HSE06, without phonons or spin–orbit coupling", "program": "dft", "known_error": "In our tests on 44 magnetic insulators of 3d metals, HSE06 missed the measured gap, mostly an edge of absorption, by 0.7 eV on average, and was usually too wide."}, "notes": ["Whether the gap is direct is judged in the zone of the magnetic cell, which is twice as large as the crystal's primitive cell and folds its bands.", "Excitations within a partly filled d shell can absorb light far below this gap.", "The remaining notes are on the crystal's structure and ground state.", "r²SCAN+U+rVV10 can choose the wrong magnetic order, or give one to a crystal that really has none."], "caution": "The crystal's structure or ground state is in some doubt; see the notes after the results.", "values": {"band_gap_eV": 4.22, "gap_type": "direct", "least_direct_gap_eV": 4.22, "sizes_of_the_largest_moments_within_atomic_spheres_μB": {"Fe": 3.5}}, "structure": {"cell": {"a": 5.353, "b": 5.735, "c": 7.339, "alpha": 93.1, "beta": 105.19, "gamma": 99.14}, "sites": [["Fe", "1a", 0, 0, 0], ["N", "2i", 0.0661, 0.8288, 0.2617], ["N", "2i", 0.2573, 0.6737, 0.2873], ["H", "2i", 0.1053, 0.274, 0.7304], ["H", "2i", 0.1271, 0.9434, 0.3826], ["H", "2i", 0.2064, 0.5451, 0.1752], ["H", "2i", 0.2751, 0.5969, 0.4144], ["H", "2i", 0.4351, 0.7776, 0.2903], ["S", "2i", 0.3656, 0.7455, 0.7799], ["O", "2i", 0.178, 0.7244, 0.8984], ["O", "2i", 0.3052, 0.5267, 0.6477], ["O", "2i", 0.3411, 0.9534, 0.6708], ["O", "2i", 0.3618, 0.2338, 0.095]], "relaxed_in": "r²SCAN+U+rVV10 (U = 2.5 eV on Fe)", "starting_structure": "a measured one from the Crystallography Open Database"}, "ground_state": {"method": "r²SCAN+U+rVV10", "program": "dft", "energy_above_hull_meV_per_atom": 88, "band_gap_eV": 3.58, "magnetic_order": "antiferromagnetic"}, "notes_on_the_results": {"notes": ["The remaining notes are on the crystal's structure and ground state.", "One compound that might be among its lowest competing phases, Fe₇S₈ (from the Materials Project, space group P3_121, with 45 atoms in its primitive cell), went uncalculated, so the energy above the hull may be too low."]}, "run_times": {"this_property": ["HSE06 single point with band energies (50 atoms, 18 k-points, bands at 6 k-points, spin-polarised): 97 s on 16 vCPUs (AMD EPYC)."]}}